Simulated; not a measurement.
{"title": "On InF₃(01-12), SiCl₄ hands one Cl to one In atom, and leaves with one of the surface's halogen atoms", "sort": "barrier of a ligand exchange", "process": "A model of a step in thermal atomic layer etching. Materials and reagents are varied systematically, so this pair needn't be a known or workable etch.", "equation": "F* + SiCl₄ → Cl* + SiFCl₃", "notation": "A star marks what is bound to the surface. Each gas is the one written molecule, though some would condense or form dimers, as those of Al and Ga do strongly.", "surface": "InF₃(01-12). The reacting atom is one of the top In atoms, chosen for its low coordination. It starts with 6 F as neighbours, of which no F is terminal. Only paths that hand the ligand to that atom were searched.", "series": [{"series": "On fluorides and fluorinated surfaces, SiCl₄ hands one Cl to a metal atom, and leaves with one of the surface's halogen atoms", "what_changes": "the surface", "here": "InF₃(01-12)"}, {"series": "On InF₃(01-12), a reagent hands one Cl to one In atom, and leaves with one of the surface's halogen atoms", "what_changes": "the reagent", "here": "SiCl₄"}, {"series": "On InF₃(01-12), MCl₄ hands one Cl to one In atom, and leaves with one of the surface's halogen atoms", "what_changes": "the central atom M", "here": "Si"}, {"series": "On InF₃(01-12), a compound of Si hands one Cl to one In atom, and leaves with one of the surface's halogen atoms", "what_changes": "the ligands that stay", "here": "SiCl₄"}, {"series": "On InF₃(01-12), SiCl₄ hands one Cl after another to one In atom", "what_changes": "the number that the atom has already", "here": 0}, {"series": "On InF₃(01-12), SiL₄ hands one L to one In atom, and leaves with one of the surface's halogen atoms", "what_changes": "the ligand L", "here": "Cl"}], "method": {"slab": "The slab was cut from the crystal, at r²SCAN+rVV10's lattice, as a stoichiometric and nonpolar one whose ending the learned potential PET-MAD chose. Both its sides were relaxed in r²SCAN+rVV10 before its lowest atoms were held. As it relaxed, the face rebuilt itself, so that its top octahedra share edges in pairs, and none has a terminal F. For this record DFT relaxed all but the 24 held atoms of the slab's 96 (In₂₄F₇₂), in a periodic cell of 11.46 by 11.74 Å at 61° (1.17 nm²) that is 27.5 Å high.", "dft": "Plane-wave PAW DFT, with a cutoff of 570 eV (around which the plane waves fade out), the Γ point alone, Gaussian smearing of 0.02 eV and a dipole correction. Each gas is one molecule in a box, at the same cutoff. Structures were converged on r²SCAN+rVV10's own forces, to 0.03 eV/Å unless a doubt says otherwise, by our optimiser, in which a learned potential only chooses the next point. Each energy is then a single point with a search for lower electronic states, magnetic ones included. The values in HSE06-D3(BJ), rev-vdW-DF2, RPBE and ωB97M-V are such single points on r²SCAN+rVV10's structures, and not those methods' own minima or saddles. RPBE has no dispersion term, so can put a state that dispersion binds, as it does a large adsorbed molecule, far too high.", "search": "Paths were searched with the potential PET-MAD (PET-MAD-S 1.6, learned from r²SCAN without spin), with D3(BJ) added. From 64 choices of reacting atoms it relaxed 205 poses with the bonds half made, tried to climb from 29 of them to saddles, and drove the bonds from 20 other starts, and found 27 paths, repeats included. The choices were of these sorts: Si goes to a bridging F of the same In atom; Si goes to a bridging F that isn't bonded to that In atom. 3 of the lowest paths were then tried in DFT. The record gives one that runs downhill from the gas if there is one, and otherwise the lowest, preferring those without side reactions. Each saddle has a negative curvature in DFT, and was followed down on both sides. A lower path, or another reaction altogether, may exist. Any barrier between the gas and the path's start wasn't searched for in DFT. Where a path's products lie above its saddle, it was ranked mostly by their energy in the potential. The potential also searched for deeper bound states, from about 30 starts in which the ligand had already passed.", "zero_point_terms": "They are harmonic, from the vibrations of 17 atoms at and around the reacting bonds, with all the others held.", "warnings": "The optimiser's points go through the program's interface for dynamics, which can warn of a trajectory's energy whenever the search jumps to an unrelated structure. A real change of electronic state at a given structure shows against its single point, and is then listed as a doubt."}, "known_errors": ["This sort missed our check against the temperatures at which chlorosilanes begin to exchange Cl for F on fluoride powders, which tests only an order. Over 14 cases, the path's highest point over the free reagent in r²SCAN+rVV10 put 16 of 22 like pairs (73%) in the measured order, where the mark was 75% and chance gives 50%. No other reagent or sort of surface was tested. Si(CH₃)₄, which doesn't react, lay above SiCl₄ on 5 of the 5 fluorides that have both values, where the mark was 5 of 6. No single step's measured barrier was found.", "A search with twice the effort and another seed led DFT to a highest saddle or a product over 0.1 eV lower in 8 of 28 repeated cases (by up to 1.19 eV), and to another sort of outcome in 3. On bare oxides alone, it found a lower one in 4 of 7. A finer k-mesh changed 14 cases' energies by 0.003 eV on average (0.4% of their mean size), and by at most 0.01.", "Molecules and crystals passed our check of the changes between like cases, against measured or tabulated enthalpies, which include the vibrations that these energies lack. r²SCAN+rVV10's mean errors, with their shares of the enthalpies' mean size, were 0.17 eV (5%) for 19 sublimations of halides, 0.10 eV (9%) for 13 gaseous dimers and adducts, 0.31 eV (33%) for 9 gas reactions that each exchange two to four F for Cl (half of it from InF₃ alone) and 0.33 eV (35%) for 4 reactions that form gaseous acetylacetonates. In the first two groups its values mostly lie above the enthalpies. On r²SCAN+rVV10's structures the four shares were 4, 8, 50 and 52% in HSE06-D3(BJ); 11, 10, 39 and 46% in rev-vdW-DF2; 43, 42, 41 and 53% in RPBE; 4, 5, 35 and 24% in ωB97M-V.", "Energies are electronic ones, extrapolated to no smearing, with no zero-point, thermal or entropy terms and no spin–orbit coupling. They hold for this slab and coverage, and the slab's size wasn't varied for this case."], "reacting_bonds": {"site_and_mechanism": "Si goes to a bridging F of the same In atom", "bonds_to_form": ["Cl99–In22", "Si97–F91"], "bonds_to_break": ["Si97–Cl99"], "bonds_free_to_break_or_stay": ["F91–In22", "F91–In24"]}, "outcome": "Two saddles were found on the path. Off this path, a larger rise is the leaving molecule's desorption (with any later settling of the surface), after the exchange, from the most strongly bound state that a separate search found.", "values": [{"quantity": "barrier", "definition": "The energy of saddle 1 less that of the adsorbed complex. It's the path's largest rise from a minimum to a later saddle. The path itself starts 0.09 eV above the latter, and no barrier between those two was calculated.", "eV": {"r²SCAN+rVV10": 0.34, "HSE06-D3(BJ)": 0.37, "rev-vdW-DF2": 0.34, "RPBE": 0.54, "ωB97M-V": 0.33}, "agreement": "The slab's 4 methods with dispersion span 0.04 eV, or 12% of r²SCAN+rVV10's value.", "zero_point_term_to_add_eV": {"r²SCAN+rVV10": -0.01}}, {"quantity": "saddle's energy from the gas", "definition": "The energy of saddle 1 less that of the reactants apart. It's negative where the saddle lies below the gas's level.", "eV": {"r²SCAN+rVV10": -0.13, "HSE06-D3(BJ)": -0.1, "rev-vdW-DF2": 0.0, "RPBE": 0.91, "ωB97M-V": -0.12}, "agreement": "The slab's 4 methods with dispersion span 0.13 eV, or 100% of r²SCAN+rVV10's value. RPBE, without dispersion, has the opposite sign to r²SCAN+rVV10.", "zero_point_term_to_add_eV": {"r²SCAN+rVV10": 0.01}}, {"quantity": "reverse barrier", "definition": "The energy of saddle 1 less that of the path's end. It's the largest such rise on the way back from the path's end.", "eV": {"r²SCAN+rVV10": 0.93, "HSE06-D3(BJ)": 0.99, "rev-vdW-DF2": 0.91, "RPBE": 1.04, "ωB97M-V": 0.94}, "agreement": "The slab's 4 methods with dispersion span 0.08 eV, or 9% of r²SCAN+rVV10's value.", "zero_point_term_to_add_eV": {"r²SCAN+rVV10": -0.02}}, {"quantity": "largest rise", "definition": "Each method's own largest rise from one state to a later one, between the reactants and the products, among the path's states that it calculated. In r²SCAN+rVV10 it's from the adsorbed complex to saddle 1.", "eV": {"r²SCAN+rVV10": 0.34, "HSE06-D3(BJ)": 0.37, "rev-vdW-DF2": 0.34, "RPBE": 0.91, "ωB97M-V": 0.33}, "agreement": "The slab's 4 methods with dispersion span 0.04 eV, or 12% of r²SCAN+rVV10's value.", "zero_point_term_to_add_eV": {"r²SCAN+rVV10": -0.01}}, {"quantity": "adsorption energy", "definition": "The energy of the adsorbed complex less that of the reactants apart. It's negative where the gas binds, before it reacts. Only places near the reacting sites were searched.", "eV": {"r²SCAN+rVV10": -0.47, "HSE06-D3(BJ)": -0.47, "rev-vdW-DF2": -0.34, "RPBE": 0.37, "ωB97M-V": -0.46}, "agreement": "The slab's 4 methods with dispersion agree on the sign, and span 0.13 eV, or 28% of r²SCAN+rVV10's value. RPBE, without dispersion, has the opposite sign to r²SCAN+rVV10.", "zero_point_term_to_add_eV": {"r²SCAN+rVV10": 0.02}}, {"quantity": "reaction energy", "definition": "The energy of the products apart less that of the reactants apart. It's negative where the step releases energy. The surface after was relaxed from this path's end, and may not be in its lowest form.", "eV": {"r²SCAN+rVV10": -0.86, "HSE06-D3(BJ)": -0.88, "rev-vdW-DF2": -0.83, "RPBE": -0.68, "ωB97M-V": -0.85}, "agreement": "The slab's 4 methods with dispersion agree on the sign, and span 0.05 eV, or 6% of r²SCAN+rVV10's value. RPBE, without dispersion, has the same sign as r²SCAN+rVV10.", "zero_point_term_to_add_eV": {"r²SCAN+rVV10": 0.01}}, {"quantity": "reaction energy before anything leaves", "definition": "The energy of the path's end less that of the reactants apart.", "eV": {"r²SCAN+rVV10": -1.06, "HSE06-D3(BJ)": -1.09, "rev-vdW-DF2": -0.91, "RPBE": -0.13, "ωB97M-V": -1.07}, "agreement": "The slab's 4 methods with dispersion agree on the sign, and span 0.18 eV, or 17% of r²SCAN+rVV10's value. RPBE, without dispersion, has the same sign as r²SCAN+rVV10.", "zero_point_term_to_add_eV": {"r²SCAN+rVV10": 0.02}}, {"quantity": "desorption energy of what leaves", "definition": "The energy of the products apart less that of the path's end. It includes the surface's relaxation afterwards, and no barrier to it was searched for.", "eV": {"r²SCAN+rVV10": 0.21, "HSE06-D3(BJ)": 0.21, "rev-vdW-DF2": 0.08, "RPBE": -0.54, "ωB97M-V": 0.21}, "agreement": "The slab's 4 methods with dispersion agree on the sign, and span 0.13 eV, or 62% of r²SCAN+rVV10's value. RPBE, without dispersion, has the opposite sign to r²SCAN+rVV10.", "zero_point_term_to_add_eV": {"r²SCAN+rVV10": -0.01}}, {"quantity": "energy of the deepest bound state that a separate search found", "definition": "From the reactants apart. The potential proposed it, and DFT relaxed it. The way into it wasn't calculated. In it the exchange is done, and the molecule that is to leave is still adsorbed. It has the bonds In22–Cl99 2.55, In23–F91 2.55, In24–Cl99 2.54, F91–Si97 1.60, Si97–Cl98 2.01, Si97–Cl100 2.01 and Si97–Cl101 2.01 Å.", "eV": {"r²SCAN+rVV10": -1.3, "HSE06-D3(BJ)": -1.31, "rev-vdW-DF2": -1.13, "RPBE": -0.43, "ωB97M-V": -1.28}, "agreement": "The slab's 4 methods with dispersion agree on the sign, and span 0.18 eV, or 14% of r²SCAN+rVV10's value. RPBE, without dispersion, has the same sign as r²SCAN+rVV10."}, {"quantity": "rise from that state", "definition": "The energy of the leaving gas and the surface after the step, less that state's. It is the leaving molecule's desorption (with any later settling of the surface), after the exchange, from the most strongly bound state that a separate search found. It matters only if the molecule reaches that state. The other values count from the path's own states.", "eV": {"r²SCAN+rVV10": 0.44, "HSE06-D3(BJ)": 0.44, "rev-vdW-DF2": 0.3, "RPBE": -0.24, "ωB97M-V": 0.43}, "agreement": "The slab's 4 methods with dispersion span 0.14 eV, or 32% of r²SCAN+rVV10's value. RPBE, without dispersion, has the opposite sign to r²SCAN+rVV10."}], "rate_constants": {"about": "log₁₀ of rates in s⁻¹ over one saddle at one site, by harmonic transition-state theory. Each takes its method's energies, and r²SCAN+rVV10's quantum vibrations of the atoms that the zero-point terms cover, with those under 50 cm⁻¹ raised to that. The spread is that of the methods with dispersion. It isn't the whole error, since tunnelling, other paths, anharmonic motion and the other atoms' entropy are left out. None is given where a barrier is too low for the theory, or from a molecule that the method binds by under 3kT. They haven't been checked against measurements, and aren't rates of growth or etching.", "tables": [{"of": "From the gas over saddle 1. It's for a free site and an ideal gas at 1 Torr, and holds while adsorbed molecules mostly desorb again. None is given where they would mostly fill the site.", "rates": [{"celsius": 150, "log10_per_second": {"r²SCAN+rVV10": 2.0, "HSE06-D3(BJ)": 1.6, "rev-vdW-DF2": 0.4, "RPBE": -10.4, "ωB97M-V": 1.9}, "spread_in_decades": 1.6}, {"celsius": 250, "log10_per_second": {"r²SCAN+rVV10": 1.9, "HSE06-D3(BJ)": 1.6, "rev-vdW-DF2": 0.6, "RPBE": -8.2, "ωB97M-V": 1.8}, "spread_in_decades": 1.3}, {"celsius": 350, "log10_per_second": {"r²SCAN+rVV10": 1.9, "HSE06-D3(BJ)": 1.6, "rev-vdW-DF2": 0.7, "RPBE": -6.6, "ωB97M-V": 1.8}, "spread_in_decades": 1.2}]}, {"of": "From the adsorbed complex over saddle 1. The molecule can desorb instead, so this doesn't rank gases by how readily they react.", "rates": [{"celsius": 150, "log10_per_second": {"r²SCAN+rVV10": 8.2, "HSE06-D3(BJ)": 7.7, "rev-vdW-DF2": 8.1, "RPBE": null, "ωB97M-V": 8.2}, "spread_in_decades": 0.5}, {"celsius": 250, "log10_per_second": {"r²SCAN+rVV10": 8.9, "HSE06-D3(BJ)": 8.6, "rev-vdW-DF2": 8.9, "RPBE": null, "ωB97M-V": 8.9}, "spread_in_decades": 0.3}, {"celsius": 350, "log10_per_second": {"r²SCAN+rVV10": 9.5, "HSE06-D3(BJ)": 9.2, "rev-vdW-DF2": 9.4, "RPBE": null, "ωB97M-V": 9.5}, "spread_in_decades": 0.3}]}, {"of": "Backwards from the path's end over saddle 1. The molecule can desorb instead, so this doesn't rank gases by how readily they react.", "rates": [{"celsius": 150, "log10_per_second": {"r²SCAN+rVV10": 0.9, "HSE06-D3(BJ)": 0.2, "rev-vdW-DF2": null, "RPBE": null, "ωB97M-V": 0.7}}, {"celsius": 250, "log10_per_second": {"r²SCAN+rVV10": 3.0, "HSE06-D3(BJ)": 2.4, "rev-vdW-DF2": null, "RPBE": null, "ωB97M-V": 2.8}}, {"celsius": 350, "log10_per_second": {"r²SCAN+rVV10": 4.4, "HSE06-D3(BJ)": 3.9, "rev-vdW-DF2": null, "RPBE": null, "ωB97M-V": 4.3}}]}]}, "states": {"about": "All of these are r²SCAN+rVV10's, unless a key names another method. An atom's number is its place in the cell, and a bonded neighbour is any atom within about 1.3 times the sum of the covalent radii, which at a saddle can be a mere contact. Energies count from the surface before the step, with any arriving gas far away. An imaginary wavenumber is from DFT's curvature along a direction that the optimiser's model gave, so its size is a lower limit. A slab's gap and edges are those of the whole thin slab at its k-points, surface states and underside included, so they aren't the material's own. Where a molecule has no bound empty level, its LUMO is a state of its box. The dipole is the whole cell's, and is positive where its positive end is on top.", "in_order": [{"state": "the surface before the step", "is": "a minimum", "lengths_Å": {"F91–In22": 2.13, "F91–In24": 2.12}, "bonded_neighbours_Å": {"In22": "F41 2.08, F42 2.08, F74 2.09, F86 2.09, F88 2.10, F91 2.13", "In24": "F70 2.06, F61 2.08, F86 2.10, F84 2.10, F77 2.10, F91 2.12", "F91": "In24 2.12, In22 2.13"}, "bader_charges_e": {"In22": 2.23, "In24": 2.23, "F91": -0.73}, "gap_eV": {"r²SCAN+rVV10": 4.74, "HSE06-D3(BJ)": 6.19}, "band_edges_from_the_vacuum_eV": {"r²SCAN+rVV10": {"highest_filled": -9.61, "lowest_empty": -4.86}, "HSE06-D3(BJ)": {"highest_filled": -10.72, "lowest_empty": -4.54}}, "dipole_e_Å": -0.01}, {"state": "the arriving gas", "is": "a molecule of SiCl₄", "lengths_Å": {"Si97–Cl99": 2.02}, "bonded_neighbours_Å": {"Si97": "Cl101 2.02, Cl98 2.02, Cl99 2.02, Cl100 2.02", "Cl99": "Si97 2.02"}, "bader_charges_e": {"Si97": 3.03, "Cl99": -0.76}, "homo_lumo_gap_eV": {"r²SCAN+rVV10": 7.08, "HSE06-D3(BJ)": 7.89}}, {"state": "the adsorbed complex", "is": "a minimum off the path, the lowest that was found with the gas whole, which may lie at another site", "energy_eV": -0.47, "lengths_Å": {"Si97–Cl99": 2.03, "Cl99–In23": 3.35, "Cl101–In19": 3.38}, "bonded_neighbours_Å": {"In19": "F77 2.06, F78 2.09, F80 2.09, F76 2.10, F87 2.11, F90 2.13", "In23": "F87 2.07, F85 2.08, F88 2.10, F83 2.10, F68 2.11, F92 2.13", "Si97": "Cl98 2.01, Cl100 2.02, Cl101 2.03, Cl99 2.03", "Cl99": "Si97 2.03", "Cl101": "Si97 2.03"}, "bader_charges_e": {"In19": 2.23, "In23": 2.23, "Si97": 3.03, "Cl99": -0.74, "Cl101": -0.74, "sum over the atoms from the gas": 0.05}, "gap_eV": {"r²SCAN+rVV10": 3.95, "HSE06-D3(BJ)": 4.92}, "dipole_e_Å": 0.14}, {"state": "the path's start", "is": "a minimum", "energy_eV": -0.38, "lengths_Å": {"Cl99–In22": 3.27, "Si97–F91": 3.09, "Si97–Cl99": 2.04, "F91–In22": 2.14, "F91–In24": 2.1}}, {"state": "saddle 1", "is": "a saddle", "energy_eV": -0.13, "lengths_Å": {"Cl99–In22": 2.73, "Si97–F91": 2.15, "Si97–Cl99": 2.12, "F91–In22": 2.45, "F91–In24": 2.11}, "angles_deg": {"Si97–Cl99–In22": 105, "F91–In22–Cl99": 61, "Cl99–Si97–F91": 77, "In22–F91–Si97": 114, "In24–F91–Si97": 135}, "imaginary_wavenumber_per_cm": 108, "bonded_neighbours_Å": {"In22": "F86 2.07, F74 2.08, F41 2.09, F88 2.09, F42 2.10, F91 2.45, Cl99 2.73", "In24": "F70 2.04, F61 2.07, F86 2.09, F84 2.10, F91 2.11, F77 2.12", "F91": "In24 2.11, In22 2.45, Si97 2.15", "Si97": "Cl98 2.03, Cl100 2.05, Cl101 2.06, Cl99 2.12, F91 2.15", "Cl99": "Si97 2.12, In22 2.73"}, "bader_charges_e": {"In22": 2.2, "In24": 2.23, "F91": -0.8, "Si97": 3.02, "Cl99": -0.69}, "gap_eV": {"r²SCAN+rVV10": 3.22, "HSE06-D3(BJ)": 4.19}, "dipole_e_Å": -0.13}, {"state": "intermediate 1", "is": "a minimum", "energy_eV": -0.31, "lengths_Å": {"Cl99–In22": 2.55, "Si97–F91": 1.77, "Si97–Cl99": 2.23, "F91–In22": 3.14, "F91–In24": 2.16}}, {"state": "saddle 2", "is": "a saddle", "energy_eV": -0.27, "lengths_Å": {"Cl99–In22": 2.49, "Si97–F91": 1.72, "Si97–Cl99": 2.37, "F91–In22": 3.28, "F91–In24": 2.18}, "angles_deg": {"Si97–Cl99–In22": 118, "F91–In22–Cl99": 53, "Cl99–Si97–F91": 79, "In22–F91–Si97": 109, "In24–F91–Si97": 136}, "imaginary_wavenumber_per_cm": 39, "bonded_neighbours_Å": {"In22": "F41 2.07, F86 2.07, F42 2.07, F74 2.11, F88 2.11, Cl99 2.49", "In24": "F70 2.02, F86 2.05, F61 2.05, F84 2.09, F77 2.11, F91 2.18", "F91": "Si97 1.72, In24 2.18", "Si97": "F91 1.72, Cl98 2.03, Cl101 2.08, Cl100 2.08, Cl99 2.37", "Cl99": "Si97 2.37, In22 2.49"}, "bader_charges_e": {"In22": 2.16, "In24": 2.24, "F91": -0.86, "Si97": 3.05, "Cl99": -0.62}, "gap_eV": {"r²SCAN+rVV10": 2.69, "HSE06-D3(BJ)": 3.67}, "dipole_e_Å": -0.34}, {"state": "the path's end", "is": "a minimum", "energy_eV": -1.06, "lengths_Å": {"Cl99–In22": 2.36, "Si97–F91": 1.61, "Si97–Cl99": 3.97, "F91–In22": 4.36, "F91–In24": 2.33}, "bonded_neighbours_Å": {"In22": "F41 2.08, F42 2.10, F86 2.12, F88 2.14, F74 2.15, Cl99 2.36", "In24": "F86 2.02, F70 2.03, F61 2.04, F84 2.08, F77 2.08, F91 2.33", "F91": "Si97 1.61, In24 2.33", "Si97": "F91 1.61, Cl98 2.00, Cl100 2.00, Cl101 2.01", "Cl99": "In22 2.36"}, "bader_charges_e": {"In22": 2.12, "In24": 2.24, "F91": -0.86, "Si97": 3.13, "Cl99": -0.61}, "gap_eV": {"r²SCAN+rVV10": 2.76, "HSE06-D3(BJ)": 3.73}, "dipole_e_Å": 0.1}, {"state": "the surface after the step", "is": "a minimum", "lengths_Å": {"Cl99–In22": 2.55}, "bonded_neighbours_Å": {"In22": "F41 2.07, F42 2.08, F86 2.08, F74 2.10, F88 2.10, Cl99 2.55", "In24": "F70 2.05, F61 2.08, F86 2.09, F84 2.10, F77 2.11, Cl99 2.53", "Cl99": "In24 2.53, In22 2.55"}, "bader_charges_e": {"In22": 2.16, "In24": 2.16, "Cl99": -0.57}, "gap_eV": {"r²SCAN+rVV10": 3.77, "HSE06-D3(BJ)": 4.82}, "band_edges_from_the_vacuum_eV": {"r²SCAN+rVV10": {"highest_filled": -8.61, "lowest_empty": -4.83}, "HSE06-D3(BJ)": {"highest_filled": -9.32, "lowest_empty": -4.5}}, "dipole_e_Å": 0.0, "other_bonds_since_the_reactants": "In24–Cl99 formed"}, {"state": "the leaving gas", "is": "a molecule of SiCl₃F", "lengths_Å": {"Si97–F91": 1.57}, "bonded_neighbours_Å": {"F91": "Si97 1.57", "Si97": "F91 1.57, Cl100 2.01, Cl98 2.01, Cl101 2.01"}, "bader_charges_e": {"F91": -0.86, "Si97": 3.14}, "homo_lumo_gap_eV": {"r²SCAN+rVV10": 7.46, "HSE06-D3(BJ)": 8.18}}]}, "structures": {"about": "Positions in Å of the reacting groups and the atoms that hold them, with the vacuum along +z. The minima and saddles are r²SCAN+rVV10's. The slab is periodic in its plane, so two bonded atoms may be printed a cell apart.", "the path's start": "In22 2.01 -0.11 14.96; In24 4.37 -2.53 14.84; F41 0.42 1.09 15.59; F42 1.39 0.60 13.09; F61 4.45 -3.41 12.97; F70 5.62 -4.04 15.48; F74 3.30 1.38 15.64; F77 2.74 -3.72 15.46; F84 6.21 -1.51 14.85; F86 3.36 -1.10 13.70; F88 0.46 -1.51 14.91; F91 3.35 -1.26 16.17; Si97 2.77 -1.01 19.19; Cl98 4.27 0.28 18.80; Cl99 1.13 -0.53 18.08; Cl100 3.35 -2.91 18.83; Cl101 2.24 -0.85 21.14", "saddle 1": "In22 1.94 -0.10 15.02; In24 4.44 -2.57 14.87; F41 0.30 1.07 15.57; F42 1.43 0.61 13.11; F61 4.47 -3.39 12.97; F70 5.63 -4.13 15.45; F74 3.26 1.40 15.60; F77 2.69 -3.62 15.42; F84 6.28 -1.57 14.79; F86 3.30 -1.15 13.86; F88 0.43 -1.53 14.77; F91 3.73 -1.18 16.29; Si97 3.38 -1.22 18.42; Cl98 4.72 0.30 18.43; Cl99 1.48 -0.73 17.63; Cl100 4.15 -3.10 18.18; Cl101 2.78 -1.32 20.39", "saddle 2": "In22 1.82 -0.06 15.02; In24 4.51 -2.69 14.89; F41 0.13 1.02 15.54; F42 1.50 0.64 13.09; F61 4.42 -3.38 12.96; F70 5.64 -4.30 15.34; F74 3.27 1.37 15.58; F77 2.72 -3.63 15.51; F84 6.32 -1.66 14.78; F86 3.40 -1.11 14.19; F88 0.38 -1.53 14.55; F91 4.20 -1.54 16.72; Si97 3.64 -1.88 18.31; Cl98 4.56 -0.32 19.20; Cl99 1.69 -0.92 17.35; Cl100 4.81 -3.60 18.27; Cl101 2.30 -2.60 19.72", "the path's end": "In22 1.81 -0.08 15.13; In24 4.51 -2.69 14.84; F41 0.10 1.01 15.58; F42 1.52 0.58 13.16; F61 4.42 -3.40 12.93; F70 5.63 -4.30 15.36; F74 3.21 1.49 15.55; F77 2.75 -3.63 15.43; F84 6.32 -1.66 14.81; F86 3.53 -1.01 14.30; F88 0.36 -1.53 14.53; F91 4.89 -2.44 17.12; Si97 5.08 -3.38 18.41; Cl98 4.66 -2.25 20.00; Cl99 2.09 -1.05 17.26; Cl100 7.00 -3.97 18.41; Cl101 3.82 -4.93 18.24", "the deeper bound state": "In22 1.96 -0.07 14.98; In23 -1.39 -2.51 14.95; In24 4.40 -2.55 14.92; F41 0.36 1.06 15.68; F42 1.38 0.62 13.10; F61 4.45 -3.36 13.01; F70 5.65 -4.07 15.51; F74 3.22 1.50 15.57; F77 2.74 -3.75 15.42; F84 6.24 -1.54 14.78; F86 3.42 -1.04 13.86; F88 0.45 -1.51 14.86; F91 -0.56 -2.40 17.36; Si97 -1.04 -1.80 18.76; Cl98 -1.03 0.20 18.63; Cl99 3.30 -1.25 16.80; Cl100 0.31 -2.43 20.11; Cl101 -2.86 -2.55 19.17"}, "run_times": ["search for a molecule's low forms with the learned potential OrbMol-v2, 2 runs (5 atoms): 13 to 18 s each on 8 vCPUs (AMD EPYC).", "search for the step's paths with the learned potential PET-MAD and D3(BJ) (101 atoms): 3,028 s on 16 vCPUs (AMD EPYC).", "r²SCAN+rVV10 relaxation, with the learned potential PET-MAD choosing the steps, 12 runs (96 to 101 atoms): 25 to 90 s each on 16 vCPUs (AMD EPYC, Intel Xeon).", "r²SCAN+rVV10 single point, with a search for lower electronic states, 17 runs (96 to 101 atoms): 39 to 98 s each on 16 vCPUs (AMD EPYC, Intel Xeon).", "r²SCAN+rVV10 relaxation of a molecule in the DFT code, with the learned potential PET-MAD choosing the steps, 3 runs (5 atoms): 16 to 17 s each on 8 vCPUs (AMD EPYC).", "r²SCAN+rVV10 single point of a molecule in the DFT code, with a search for lower electronic states, 5 runs (5 atoms): 20 to 35 s each on 8 vCPUs (AMD EPYC).", "r²SCAN+rVV10 search for saddles and their ends in the DFT code, with the learned potential PET-MAD choosing the steps (101 atoms): 538 s on 16 vCPUs (AMD EPYC).", "rev-vdW-DF2 single point of a molecule in the DFT code, with a search for lower electronic states, 4 runs (5 atoms): 15 to 26 s each on 8 vCPUs (AMD EPYC).", "RPBE single point of a molecule in the DFT code, with a search for lower electronic states, 4 runs (5 atoms): 8 to 12 s each on 8 vCPUs (AMD EPYC).", "HSE06-D3(BJ) single point of a molecule in the DFT code, with a search for lower electronic states, 4 runs (5 atoms): 16 to 28 s each on 8 vCPUs (AMD EPYC).", "ωB97M-V single point of a molecule in the DFT code, with a search for lower electronic states, 4 runs (5 atoms): 55 to 99 s each on 8 vCPUs (AMD EPYC).", "rev-vdW-DF2 single point, with a search for lower electronic states, 4 runs (96 to 101 atoms): 25 to 75 s each on 16 vCPUs (AMD EPYC, Intel Xeon).", "RPBE single point, with a search for lower electronic states, 4 runs (96 to 101 atoms): 19 to 30 s each on 16 vCPUs (AMD EPYC, Intel Xeon).", "HSE06-D3(BJ) single point, with a search for lower electronic states, 3 runs (96 atoms): 14 to 15 s each on one H200.", "ωB97M-V single point, with a search for lower electronic states, 2 runs (96 atoms): 20 to 21 s each on one H200.", "rev-vdW-DF2 single points on 5 structures in the DFT code, with a search for lower electronic states (101 atoms): 153 s on 16 vCPUs (AMD EPYC).", "RPBE single points on 5 structures in the DFT code, with a search for lower electronic states (101 atoms): 109 s on 16 vCPUs (AMD EPYC).", "HSE06-D3(BJ) single points on 5 structures in the DFT code, with a search for lower electronic states (101 atoms): 59 s on one H200.", "ωB97M-V single points on 5 structures in the DFT code, with a search for lower electronic states (101 atoms): 119 s on one H200.", "r²SCAN+rVV10 force constants by finite differences in the DFT code, 6 runs (96 to 101 atoms): 379 to 814 s each on 16 vCPUs (AMD EPYC).", "r²SCAN+rVV10 force constants by finite differences in the DFT code, 2 runs (5 atoms): 74 to 86 s each on 8 vCPUs (AMD EPYC).", "search for bound states with the learned potential PET-MAD and D3(BJ) (101 atoms): 218 s on 16 vCPUs (AMD EPYC).", "HSE06-D3(BJ) single point, with a search for lower electronic states (101 atoms): 17 s on one H100.", "ωB97M-V single point, with a search for lower electronic states, 2 runs (96 to 101 atoms): 24 to 29 s each on one H100.", "search for low forms with the learned potential PET-MAD and D3(BJ) (96 atoms): 831 s on 16 vCPUs (AMD EPYC).", "r²SCAN+rVV10 relaxation of a molecule in the DFT code, with the learned potential OrbMol-v2 choosing the steps, 2 runs (5 atoms): 16 to 17 s each on 16 vCPUs (AMD EPYC)."]}